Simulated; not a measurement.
{"formula": "Ca2RhIr3Sn4", "space_group": "P-4m2", "property": "Mössbauer parameters", "of": {"nucleus": "193Ir"}, "method": {"name": "r²SCAN", "program": "dft", "known_error": "These runs use's own PAW data, which differ from the ground state's."}, "notes": ["Spin–orbit coupling is left out, which can move the gradients at and beside Ir and Sn. In our tests it moved some heavy elements' by next to nothing, and Bi's in Bi₂Se₃ by over half."], "values": {"sites": {"Ir1": {"isomer_shift_mm_per_s": -0.62, "quadrupole_splitting_mm_per_s": 1.6, "Vzz_1e21_V_per_m2": 10.4, "asymmetry": 0, "Vzz_axis": "along c"}, "Ir2": {"isomer_shift_mm_per_s": 0.42, "quadrupole_splitting_mm_per_s": -1.54, "Vzz_1e21_V_per_m2": -9.99, "asymmetry": 0.02, "Vzz_axis": "along c (towards a neighbouring Sn)"}}, "mean_isomer_shift_mm_per_s": 0.07}, "structure": {"cell": {"a": 4.432, "c": 10.917}, "sites": [["Ca", "2g", 0, 0.5, 0.241], ["Rh", "1a", 0, 0, 0], ["Ir", "1b", 0.5, 0.5, 0], ["Ir", "2g", 0, 0.5, 0.6338], ["Sn", "1c", 0.5, 0.5, 0.5], ["Sn", "1d", 0, 0, 0.5], ["Sn", "2g", 0, 0.5, 0.8721]], "relaxed_in": "r²SCAN", "starting_structure": "a calculated one from the Alexandria database"}, "ground_state": {"method": "r²SCAN", "program": "dft", "energy_above_hull_meV_per_atom": 21, "magnetic_order": "none"}, "notes_on_the_results": {"notes": ["The parameters are for atoms at rest. Velocities are for the γ ray of 73 keV. The splitting has the sign of eQVzz, for the ground level's tabulated quadrupole moment Q of +751 mb (Stone, IAEA, INDC(NDS)-0833, 2021). A site's number counts its element's sites in the structure's order.", "By Löwdin's projections in the DFT code, Ir1's d orbitals hold 8.23 electrons, and dxy + dx²−y² − (dxz + dyz)/2 − dz² is −0.18, with z along the axis of Vzz; Ir2's d orbitals hold 8.31 electrons, and dxy + dx²−y² − (dxz + dyz)/2 − dz² is +0.03, with z along the axis of Vzz. These counts move charge from anions to cations, so they compare only between sites with like neighbours, and to about 0.03 electron. A positive imbalance makes Vzz more positive, but uneven p orbitals, which aren't counted, often outweigh it.", "The isomer shift is against Ir metal, from the density at the nucleus by a straight line that is fitted to the measured shifts of 7 sites. So few sites make the known error itself unsure, and five of them are complex ions, which we calculated in salts of our own choice."]}, "run_times": {"this_property": ["r²SCAN single point with electric field gradients (10 atoms, 1,960 k-points): 4.6 min on 4 vCPUs (Intel Xeon).", "r²SCAN single point with electric field gradients on a coarser k-mesh as a check (10 atoms, 800 k-points): 58 s on 4 vCPUs (Intel Xeon).", "r²SCAN single point (10 atoms, 384 k-points): 41 s on 4 vCPUs (AMD EPYC).", "Together these used 25 vCPU-minutes."]}}